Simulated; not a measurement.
{"formula": "MgScAlO4", "space_group": "R3m", "property": "band gap", "method": {"name": "HSE06, without phonons or spin–orbit coupling, but for the values that name the coupling", "program": "dft"}, "notes": ["Coordinates of k are in the reciprocal axes of the conventional cell."], "structure": {"cell": {"a": 3.241, "c": 24.816}, "sites": [["Mg", "3a", 0, 0, 0], ["Sc", "3a", 0, 0, 0.2125], ["Al", "3a", 0, 0, 0.4301], ["O", "3a", 0, 0, 0.0959], ["O", "3a", 0, 0, 0.355], ["O", "3a", 0, 0, 0.5046], ["O", "3a", 0, 0, 0.9203]], "relaxed_in": "r²SCAN", "starting_structure": "a calculated one from the Materials Project"}, "values": {"band_gap_eV": 6.11, "gap_type": "direct", "valence_top_at": "Γ", "conduction_bottom_at": "Γ", "least_direct_gap_eV": 6.11, "band_gap_with_spin_orbit_eV": 6.11}, "ground_state": {"method": "r²SCAN", "program": "dft", "energy_above_hull_meV_per_atom": 54, "band_gap_eV": 5.07, "magnetic_order": "none"}, "notes_on_the_results": {"notes": ["The valence bands are as high at a point near k = (0.29, 0.29, 0), to within 0.01 eV.", "Spin–orbit coupling doesn't change the gap in r²SCAN on this structure, and so is taken not to change HSE06's."], "on_the_method": {"known_error": "In our tests on 19 crystals other than halides to which it gave over 6 eV, HSE06 missed the measured gap, mostly an edge of absorption, by 0.65 eV on average, and was usually too narrow."}}, "run_times": {"this_property": ["HSE06 single point with band energies (7 atoms, 100 k-points, bands at 5 k-points): 8 s on 16 vCPUs (AMD EPYC).", "r²SCAN+SOC single point with band energies (7 atoms, 121 k-points, with a search for the band edges over many further k-points): 10 s on 16 vCPUs (AMD EPYC).", "Together these used 4.8 vCPU-minutes.", "Of these, the runs added for a study of the band edges with spin–orbit coupling (methods run: r²SCAN+SOC) used 2.7 vCPU-minutes.", "A calculation may also rest on runs that weren't added for it."]}}